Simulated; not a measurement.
{"formula": "Co2TeSe3", "space_group": "C2/m", "property": "orbital make-up of the electronic states", "method": {"name": "r²SCAN+rVV10, with Löwdin's projections of the states", "program": "our DFT code", "known_error": "In our tests on 61 crystals, our DFT code and VASP agreed within 0.05 eV on a centre and 1 point on a share nine times in ten, but another choice of orbitals often changes a share by 10 to 60% of itself, and typically moves a centre by 0.1 eV, or by 0.3 for an early metal's d and 0.7 for a metal's p."}, "notes": ["Our DFT code projects the states on free atoms' orbitals, made orthogonal by Löwdin's method, and our own script averages over energy, so counts and shares are approximate.", "A shell's centre is the mean energy of the middle 80% of its filled states, over all its element's atoms, and its marks are the means around their 10% and 90% points. Its count includes its share of the bonds, so a formally empty shell has one too.", "Energies are from the Fermi level, and states are counted down to −12 eV, or −17 for Te 5s, Te 5p and Se 4p. A shell may have gaps between its marks, so its centre is a mean and needn't be a level. Weight in a distant band can pull a mark far out, and the centre too.", "Densities of states are of both spins, and are converged to about 5%, except beside narrow peaks and in dips. Those at the Fermi level are averaged over about 0.1 eV, so beside a steep edge they take in its tail.", "The rest of the states lies in shells that aren't named, such as most elements' outer s, or in no orbital, as between the atoms. Most metals' empty p shells aren't projected on, so their neighbours' counts and shares take in part of that weight.", "These states are calculated without spin–orbit coupling, which would split Se 4p and Te 5p."], "structure": {"cell": {"a": 12.174, "b": 3.525, "c": 12.194, "beta": 119.51}, "sites": [["Co", "4i", 0.2438, 0, 0.1188], ["Co", "4i", 0.2486, 0, 0.614], ["Te", "4i", 0.1152, 0, 0.2286], ["Se", "4i", 0.1451, 0, 0.7384], ["Se", "4i", 0.3686, 0, 0.0201], ["Se", "4i", 0.3722, 0, 0.516]], "relaxed_in": "r²SCAN+rVV10", "starting_structure": "a calculated one from the Alexandria database"}, "values": {"filled_shells": {"Co 3d": {"electrons_per_atom": 7.8, "centre_eV": -1.74, "lower_mark_eV": -3.8, "upper_mark_eV": -0.6}, "Te 5s": {"electrons_per_atom": 1.9, "centre_eV": -11.5, "lower_mark_eV": -12.7, "upper_mark_eV": -7.3}, "Te 5p": {"electrons_per_atom": 4.0, "centre_eV": -3.4, "lower_mark_eV": -6.1, "upper_mark_eV": -0.8}, "Se 4p": {"electrons_per_atom": 4.3, "centre_eV": -3.52, "lower_mark_eV": -5.8, "upper_mark_eV": -0.9}}, "states_at_the_fermi_level_per_eV_per_atom": 0.48, "mean_states_per_eV_per_atom_in_ranges_from_the_fermi_level": {"−1.5 to 0 eV": 1.32, "−0.3 to 0 eV": 0.61, "0 to 0.3 eV": 0.43, "0 to 1.5 eV": 0.4}, "shares_at_the_fermi_level_percent": {"Co 3d": 42, "Se 4p": 41, "Te 5p": 14, "Te 5s": 1, "the rest": 3}, "states_at_the_fermi_level_per_eV_per_atom_of_its_element": {"Co 3d": 0.61, "Te 5s": 0.016, "Te 5p": 0.39, "Se 4p": 0.39}}, "ground_state": {"method": "r²SCAN+rVV10", "program": "our DFT code", "energy_above_hull_meV_per_atom": 51, "magnetic_order": "none"}, "notes_on_the_results": {"notes": ["Within 1.5 eV of the Fermi level the density of states, per eV and atom and averaged over about 0.1 eV, is highest (2.59) at −1.15 eV. It stays above half of that from −1.38 to −0.73 eV. Within 1.5 eV of the Fermi level it is lowest (0.17) at +0.80 eV."]}, "run_times": {"this_property": ["Our DFT code, r²SCAN+rVV10 single point with density of states (12 atoms, 11×11×11 k-mesh, 20×20×20 k-mesh for the density of states): 3.9 min on 16 vCPUs (AMD EPYC)."]}}